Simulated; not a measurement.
{"formula": "SrTcBr6", "space_group": "C2/m", "property": "electric field gradients and quadrupole couplings", "method": {"name": "r²SCAN+rVV10", "program": "dft", "known_error": "In our tests on 74 crystals, none a known magnet or with a U, 83 quadrupole couplings lay typically 10% from the measured ones, but small ones can be far off, and in four salts with nearly degenerate d orbitals Fe's Mössbauer splittings were mostly 1.6 to 3 times too large."}, "notes": ["The gradients are for atoms at rest. Vzz is the tensor's principal value of largest size. A coupling is the size of eQVzz/h, for the isotope's tabulated quadrupole moment Q (Stone, IAEA, INDC(NDS)-0833, 2021). A site's number counts its element's sites in the structure's order.", "The gradients are those of the magnetic state, whose order, uneven filling of the orbitals or slight distortion can give a site a gradient or an asymmetry that the structure's symmetry forbids. Where it makes a site's atoms differ, the largest is given. An NQR line leaves out the hyperfine field of that order, which would split it.", "The remaining notes are on the crystal's structure and ground state.", "Without a U, the gap in r²SCAN+rVV10 of a compound with moments on an open d shell can be several times too narrow.", "r²SCAN+rVV10 can choose the wrong magnetic order, or give one to a crystal that really has none."], "caution": "Some of these results are doubtful; see the notes after them.", "structure": {"cell": {"a": 7.127, "b": 11.078, "c": 6.644, "beta": 105.92}, "sites": [["Sr", "2a", 0, 0, 0], ["Tc", "2d", 0, 0.5, 0.5], ["Br", "4i", 0.2455, 0, 0.6934], ["Br", "8j", 0.1837, 0.3356, 0.738]], "relaxed_in": "r²SCAN+rVV10", "starting_structure": "a calculated one from the Alexandria database"}, "values": {"sites": {"Sr": {"Vzz_1e21_V_per_m2": -5.42, "asymmetry": 0.31, "isotope": "87Sr", "quadrupole_coupling_size_MHz": 39.9, "highest_NQR_line_MHz": 6.6}, "Tc": {"Vzz_1e21_V_per_m2": -0.73, "asymmetry": 0.92, "isotope": "99Tc", "quadrupole_coupling_size_MHz": 2.27, "highest_NQR_line_MHz": 0.352}, "Br1": {"Vzz_1e21_V_per_m2": 36.2, "asymmetry": 0.03, "Vzz_axis": "towards a neighbouring Tc", "isotope": "79Br", "quadrupole_coupling_size_MHz": 270, "highest_NQR_line_MHz": 135}, "Br2": {"Vzz_1e21_V_per_m2": 32.6, "asymmetry": 0.34, "Vzz_axis": "towards a neighbouring Tc", "isotope": "79Br", "quadrupole_coupling_size_MHz": 243, "highest_NQR_line_MHz": 124}}}, "ground_state": {"method": "r²SCAN+rVV10", "program": "dft", "energy_above_hull_meV_per_atom": 62, "magnetic_order": "antiferromagnetic"}, "notes_on_the_results": {"notes": ["By Löwdin's projections, Br1's p orbital along the axis of Vzz holds 1.59 electrons, and the two across it 1.88 each on average; Br2's p orbital along the axis of Vzz holds 1.59 electrons, and the two across it 1.87 each on average. These counts move charge from anions to cations, so they compare only between sites with like neighbours, and to about 0.03 electron. In our tests such counts followed large changes of a gradient, but not always those of about 10%.", "Where the asymmetry is near 1, Vzz's sign and axis say little."]}, "run_times": {"this_property": ["r²SCAN+rVV10 single point with electric field gradients (16 atoms, 96 k-points, spin-polarised): 58 s on 16 vCPUs (Intel Xeon).", "r²SCAN+rVV10 single point (16 atoms, 96 k-points, spin-polarised): 57 s on 16 vCPUs (Intel Xeon).", "Together these used 31 vCPU-minutes."]}}